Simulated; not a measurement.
{"formula": "VF2", "space_group": "P4_2/mnm", "property": "altermagnetism and spin splitting", "method": {"name": "r²SCAN+U (U = 1 eV on V)", "program": "dft", "known_error": "Its classing of a given order agreed with a second analysis for all 137 antiferromagnets in our tests, so it is as sure as the calculated order and structure."}, "notes": ["These values belong to the calculated collinear order, which may well not be the real one, and another order would have others.", "The remaining notes are on the crystal's structure and ground state.", "In our tests on five chlorides and bromides, the gap in r²SCAN with a U was up to 1.5 eV too narrow. We have tested no fluoride, whose gap may be several eV too narrow.", "r²SCAN+U can choose the wrong magnetic order, or give one to a crystal that really has none."], "structure": {"cell": {"a": 4.825, "c": 3.224}, "sites": [["V", "2a", 0, 0, 0], ["F", "4f", 0.3043, 0.3043, 0]], "relaxed_in": "r²SCAN+U (U = 1 eV on V)", "starting_structure": "a measured one from the Crystallography Open Database"}, "values": {"is_altermagnet": false, "largest_spin_moment_within_a_sphere_μB": 2.28, "best_other_order_less_best_altermagnet_meV_per_magnetic_atom": -4.4}, "ground_state": {"method": "r²SCAN+U", "program": "dft", "energy_above_hull_meV_per_atom": 0, "magnetic_order": "antiferromagnetic"}, "notes_on_the_results": {"notes": ["In the calculated order, spins are opposed in all of the V–V pairs at 3.22 Å and in half at 3.77 Å. The real crystal's pattern can be another.", "It isn't an altermagnet, since a translation takes one spin's atoms to the other's, which makes the two spins' bands the same at every k-point. Of the orders that were searched, the best altermagnet lies 4.4 meV per V higher. That compares the best order of each sort on the structure and k-points of the search's rougher runs, and so leaves out what each gains by relaxing."]}}